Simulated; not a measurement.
{"material": "amorphous B₀.₆Hf₀.₄O₁.₄₆N₀.₁₆ on Si", "family": "amorphous insulators on silicon, germanium and other cubic channels", "design": {"channel": "Si", "host": "B", "guest": "Hf", "share": 0.4, "nitrogen": 0.1}, "what": "one cell of amorphous B₀.₆Hf₀.₄O₁.₄₆N₀.₁₆", "formula": "Hf18B27N7O66", "method": "Quenched from the melt with the learned potential PET-MAD, which also gave the vibrations, and relaxed with its cell in r²SCAN (our DFT code). The gap with vibrations is from one snapshot, so its difference from the gap at rest is noisy. A gap is at Γ. It passes over one filled level for every 20 anions, and up to as many empty ones that are spread over fewer than ten atoms. The optical permittivity is from r²SCAN in VASP.", "check_against_measurements": {"summary": "This method failed its check, against internal photoemission from one group on 12 channels and photoemission from seven groups on silicon. Between channels, a change in the insulator's conduction edge over the channel's valence edge was 0.68 eV off (root mean square), where 0.5 was allowed and predicting no change gives 0.70. A change of insulator was 0.69 eV off for electrons, against 0.64, and 0.87 for holes, against 0.92. Without silica, both were about twice as far off as predicting no change. Against internal photoemission, the conduction edges of insulators other than silica lay 0.5 eV too low on silicon, on average, and 0.5 eV too high on germanium. Barriers for holes were 0.7 eV too high on average, and Al₂O₃'s and HfO₂'s on silicon 0.9 to 2.3 eV too high. Nine of the alloy channels weren't compared, SiGe among them. The channel's gap, which the barrier for electrons subtracts, is unchecked, as are the density, the permittivity and the bonds.", "properties": {}}, "caveats": ["By our own rule, a cell is partly crystallised if its cations' strongest Bragg peak is over half a perfect crystal's. Glassy ones have 0.15 to 0.4 of it, and some lie between.", "The hybrid's gaps of these glasses can miss those of real films by about 2 eV either way. Silica's is 9.9 eV against a measured 8.9 (Afanas'ev and Stesmans, 2000)."], "quench_ps": 13.8, "partly_crystallised": false, "density_g_cm3": 5.09, "optical_permittivity_zz": 3.033, "gap_ev": {"r2scan": 4.785, "hse06": 5.808, "dielectric_dependent_pbe0": 7.329, "dielectric_dependent_pbe0_with_vibrations": 6.854}, "cations": {"B": {"anions_around": 3.037, "median_bond_angstrom": 1.389}, "Hf": {"anions_around": 5.944, "median_bond_angstrom": 2.123}}, "largest_force_left_ev_angstrom": 0.024, "structure_from_learned_potential": {"lattice_angstrom": [[11.668, 0.0, 0.0], [0.0, 11.668, 0.0], [0.0, 0.0, 11.668]], "sites_fractional": [["O", 0.328, 0.5848, 0.4998], ["B", 0.6063, 0.8419, 0.2696], ["Hf", 0.3953, 0.5116, 0.8872], ["B", 0.2644, 0.9054, 0.3172], ["Hf", 0.76, 0.0259, 0.0173], ["O", 0.019, 0.6971, 0.098], ["O", 0.0123, 0.0233, 0.5398], ["O", 0.8776, 0.0434, 0.7548], ["O", 0.7507, 0.7751, 0.7062], ["Hf", 0.9067, 0.9324, 0.6269], ["O", 0.2482, 0.4673, 0.7708], ["B", 0.8058, 0.7464, 0.1882], ["O", 0.1316, 0.1544, 0.2639], ["N", 0.3332, 0.4061, 0.0019], ["Hf", 0.2192, 0.6429, 0.3835], ["B", 0.4425, 0.3011, 0.5666], ["O", 0.0699, 0.7005, 0.442], ["B", 0.0127, 0.4334, 0.4009], ["N", 0.7132, 0.1004, 0.8648], ["Hf", 0.7228, 0.0933, 0.2854], ["O", 0.5047, 0.4914, 0.454], ["O", 0.4834, 0.2603, 0.469], ["O", 0.4822, 0.4895, 0.2289], ["O", 0.4745, 0.2601, 0.6712], ["O", 0.3397, 0.3305, 0.292], ["O", 0.6098, 0.9569, 0.221], ["Hf", 0.7844, 0.4869, 0.2728], ["O", 0.2093, 0.2047, 0.4912], ["Hf", 0.1436, 0.1508, 0.8814], ["N", 0.8774, 0.6116, 0.6273], ["O", 0.8339, 0.987, 0.1879], ["O", 0.0836, 0.5978, 0.7613], ["Hf", 0.9493, 0.4631, 0.7043], ["O", 0.3917, 0.8355, 0.0055], ["O", 0.2734, 0.8002, 0.3611], ["O", 0.3285, 0.8925, 0.7347], ["O", 0.5003, 0.1302, 0.8688], ["O", 0.3671, 0.3963, 0.567], ["B", 0.5866, 0.5805, 0.4538], ["Hf", 0.0991, 0.7708, 0.8267], ["O", 0.0268, 0.4532, 0.0368], ["O", 0.5307, 0.2978, 0.1], ["Hf", 0.1822, 0.2912, 0.3497], ["B", 0.1124, 0.0425, 0.2731], ["B", 0.7186, 0.0965, 0.563], ["O", 0.2614, 0.5947, 0.229], ["B", 0.5641, 0.1872, 0.1383], ["B", 0.4262, 0.733, 0.0058], ["Hf", 0.4174, 0.2422, 0.9743], ["O", 0.7276, 0.9803, 0.5957], ["O", 0.686, 0.1475, 0.1087], ["O", 0.0931, 0.3796, 0.6708], ["O", 0.8337, 0.3583, 0.6433], ["B", 0.5394, 0.3214, 0.7467], ["O", 0.7082, 0.5448, 0.1347], ["O", 0.8359, 0.8183, 0.5007], ["B", 0.9408, 0.7549, 0.0324], ["B", 0.1918, 0.5702, 0.7915], ["O", 0.5701, 0.1808, 0.2639], ["O", 0.6859, 0.3737, 0.3413], ["O", 0.0337, 0.5398, 0.2189], ["O", 0.6136, 0.8449, 0.3899], ["B", 0.2387, 0.9554, 0.7743], ["B", 0.7768, 0.1053, 0.761], ["O", 0.2685, 0.1507, 0.9821], ["B", 0.9798, 0.6397, 0.1923], ["B", 0.9127, 0.2819, 0.2862], ["N", 0.7386, 0.1716, 0.6569], ["O", 0.1936, 0.0526, 0.722], ["O", 0.3273, 0.9515, 0.2318], ["O", 0.1254, 0.4595, 0.4167], ["Hf", 0.5237, 0.336, 0.3226], ["O", 0.8363, 0.7838, 0.0783], ["Hf", 0.6436, 0.8338, 0.5497], ["O", 0.5954, 0.974, 0.9717], ["B", 0.3957, 0.4929, 0.5092], ["B", 0.1866, 0.3653, 0.7368], ["N", 0.5976, 0.6475, 0.5583], ["O", 0.2543, 0.6474, 0.8533], ["O", 0.8833, 0.3633, 0.2095], ["O", 0.5029, 0.7871, 0.2178], ["O", 0.9151, 0.4972, 0.4144], ["B", 0.8125, 0.6914, 0.6736], ["O", 0.1785, 0.9209, 0.8693], ["B", 0.9996, 0.3788, 0.949], ["B", 0.0697, 0.4529, 0.1444], ["O", 0.4707, 0.1128, 0.0972], ["B", 0.3857, 0.9116, 0.6293], ["N", 0.4667, 0.6269, 0.0146], ["B", 0.5448, 0.6164, 0.6562], ["O", 0.9979, 0.3172, 0.3693], ["O", 0.6517, 0.5984, 0.3596], ["O", 0.0274, 0.8308, 0.6931], ["O", 0.3246, 0.9631, 0.5453], ["B", 0.7397, 0.2959, 0.6689], ["O", 0.7007, 0.1147, 0.4506], ["O", 0.9334, 0.4273, 0.8651], ["Hf", 0.3217, 0.4515, 0.1668], ["O", 0.1733, 0.979, 0.3599], ["O", 0.8707, 0.1776, 0.2931], ["O", 0.4954, 0.8753, 0.6191], ["O", 0.4936, 0.587, 0.7448], ["Hf", 0.9117, 0.6755, 0.4517], ["O", 0.6495, 0.3529, 0.722], ["O", 0.0384, 0.9823, 0.2066], ["B", 0.5946, 0.0687, 0.8929], ["O", 0.9412, 0.0368, 0.0284], ["O", 0.1527, 0.3824, 0.1852], ["B", 0.9431, 0.0074, 0.1415], ["O", 0.2211, 0.2675, 0.7853], ["O", 0.488, 0.365, 0.8448], ["O", 0.0389, 0.2691, 0.9402], ["Hf", 0.1789, 0.0511, 0.5395], ["O", 0.6945, 0.7654, 0.2145], ["Hf", 0.4595, 0.9449, 0.1277], ["Hf", 0.5683, 0.6246, 0.1753], ["O", 0.9657, 0.7803, 0.9235], ["N", 0.8802, 0.6752, 0.2583]]}, "structure_after_r2scan": {"lattice_angstrom": [[11.164, -0.332, -0.125], [-0.332, 11.898, 0.038], [-0.125, 0.038, 11.452]], "sites_fractional": [["O", 0.3539, 0.579, 0.4963], ["B", 0.6132, 0.8473, 0.251], ["Hf", 0.3859, 0.4914, 0.8725], ["B", 0.2741, 0.9028, 0.3153], ["Hf", 0.7486, 0.0185, 0.0404], ["O", 0.0127, 0.6905, 0.0761], ["O", 0.0285, 0.0218, 0.5321], ["O", 0.9262, 0.062, 0.7695], ["O", 0.7666, 0.7983, 0.7133], ["Hf", 0.9297, 0.9359, 0.6364], ["O", 0.218, 0.4511, 0.7685], ["B", 0.816, 0.7569, 0.1952], ["O", 0.1189, 0.1516, 0.2864], ["N", 0.3242, 0.4028, 0.0064], ["Hf", 0.2323, 0.6466, 0.3919], ["B", 0.4528, 0.2993, 0.5716], ["O", 0.0803, 0.6924, 0.4551], ["B", 0.022, 0.4388, 0.4177], ["N", 0.7347, 0.0855, 0.8708], ["Hf", 0.7071, 0.0798, 0.3067], ["O", 0.5387, 0.4976, 0.4567], ["O", 0.4862, 0.2732, 0.4641], ["O", 0.4762, 0.5016, 0.2251], ["O", 0.4671, 0.2304, 0.6656], ["O", 0.3327, 0.3407, 0.2873], ["O", 0.6216, 0.9477, 0.1739], ["Hf", 0.8043, 0.4977, 0.27], ["O", 0.2281, 0.2206, 0.5034], ["Hf", 0.0944, 0.1411, 0.8638], ["N", 0.8606, 0.6233, 0.6315], ["O", 0.8411, 0.9958, 0.2092], ["O", 0.0625, 0.5883, 0.7662], ["Hf", 0.9181, 0.467, 0.6843], ["O", 0.3874, 0.8164, 0.9804], ["O", 0.2899, 0.8067, 0.373], ["O", 0.3528, 0.9093, 0.7425], ["O", 0.5225, 0.1609, 0.8584], ["O", 0.4013, 0.4049, 0.5864], ["B", 0.6245, 0.5861, 0.4701], ["Hf", 0.0989, 0.7577, 0.8298], ["O", 0.9915, 0.4302, 0.0298], ["O", 0.5216, 0.291, 0.1211], ["Hf", 0.1786, 0.2941, 0.3597], ["B", 0.1219, 0.0396, 0.2824], ["B", 0.7359, 0.1, 0.5794], ["O", 0.2458, 0.6055, 0.2276], ["B", 0.5559, 0.1776, 0.147], ["B", 0.4244, 0.7181, 0.9778], ["Hf", 0.3972, 0.2432, 0.9827], ["O", 0.7556, 0.9866, 0.6082], ["O", 0.6806, 0.1482, 0.1161], ["O", 0.064, 0.3965, 0.6308], ["O", 0.786, 0.3722, 0.6191], ["B", 0.5281, 0.2637, 0.7714], ["O", 0.714, 0.5574, 0.1371], ["O", 0.8483, 0.8288, 0.4999], ["B", 0.9347, 0.762, 0.0226], ["B", 0.1729, 0.5555, 0.7922], ["O", 0.5574, 0.1653, 0.2749], ["O", 0.6954, 0.3781, 0.3184], ["O", 0.9932, 0.5313, 0.2063], ["O", 0.629, 0.8941, 0.3685], ["B", 0.2494, 0.9523, 0.78], ["B", 0.8102, 0.1094, 0.7759], ["O", 0.2449, 0.1531, 0.9558], ["B", 0.9789, 0.6413, 0.1803], ["B", 0.9104, 0.2817, 0.3032], ["N", 0.7694, 0.1732, 0.6722], ["O", 0.1944, 0.041, 0.7257], ["O", 0.3197, 0.9334, 0.2103], ["O", 0.1406, 0.4668, 0.4136], ["Hf", 0.5252, 0.3363, 0.3092], ["O", 0.8381, 0.7996, 0.0823], ["Hf", 0.6597, 0.8512, 0.5371], ["O", 0.5742, 0.9866, 0.954], ["B", 0.4265, 0.4941, 0.5145], ["B", 0.1432, 0.3613, 0.7114], ["N", 0.6046, 0.6715, 0.5579], ["O", 0.2508, 0.6292, 0.8506], ["O", 0.905, 0.3536, 0.2069], ["O", 0.503, 0.7867, 0.2068], ["O", 0.9265, 0.5021, 0.4325], ["B", 0.8112, 0.7075, 0.6816], ["O", 0.1908, 0.9011, 0.8713], ["B", 0.9667, 0.3607, 0.9376], ["B", 0.0139, 0.418, 0.1501], ["O", 0.4572, 0.1065, 0.0923], ["B", 0.4086, 0.9299, 0.6359], ["N", 0.4719, 0.6191, 0.9929], ["B", 0.5452, 0.6382, 0.655], ["O", 0.9933, 0.3218, 0.3928], ["O", 0.7215, 0.5981, 0.4004], ["O", 0.0447, 0.8224, 0.6882], ["O", 0.3516, 0.9856, 0.5507], ["B", 0.7299, 0.2879, 0.6815], ["O", 0.687, 0.1143, 0.4727], ["O", 0.9122, 0.4056, 0.8407], ["Hf", 0.2944, 0.46, 0.1677], ["O", 0.1984, 0.9851, 0.3628], ["O", 0.8488, 0.1867, 0.3162], ["O", 0.5176, 0.8881, 0.6199], ["O", 0.4939, 0.5972, 0.7422], ["Hf", 0.9094, 0.6814, 0.4558], ["O", 0.6438, 0.3146, 0.7567], ["O", 0.0531, 0.9752, 0.2069], ["B", 0.6057, 0.0805, 0.8836], ["O", 0.9388, 0.0331, 0.0356], ["O", 0.1261, 0.3792, 0.19], ["B", 0.9495, 0.0064, 0.151], ["O", 0.1511, 0.2563, 0.7498], ["O", 0.4572, 0.3429, 0.8406], ["O", 0.9996, 0.252, 0.9358], ["Hf", 0.2019, 0.0643, 0.5434], ["O", 0.7008, 0.7632, 0.2312], ["Hf", 0.4503, 0.9358, 0.0991], ["Hf", 0.5635, 0.6284, 0.1548], ["O", 0.952, 0.7894, 0.911], ["N", 0.8987, 0.6922, 0.259]]}, "run_times": ["r²SCAN and HSE06 on the channel's crystal in our DFT code (8 atoms): 26 s on 16 vCPUs (Intel Xeon).", "melt, quench and vibrations of the glass with PET-MAD, 6 runs (118 atoms): 1,374 to 3,660 s each on 4 vCPUs (AMD EPYC, Intel Xeon).", "r²SCAN relaxation of the glass in our DFT code, 6 runs (118 atoms): 161 to 790 s each on 16 vCPUs (AMD EPYC, Intel Xeon).", "levels of the glass in our DFT code, once with HSE06 and twice with dielectric-dependent PBE0, 6 runs (118 atoms): 433 to 765 s each on 16 vCPUs (AMD EPYC, Intel Xeon).", "melt and quench of the insulator on the channel with PET-MAD, 10 runs (234 atoms): 495 to 1,860 s each on 16 vCPUs (AMD EPYC, Intel Xeon).", "r²SCAN relaxation of the stack in our DFT code, 10 runs (234 atoms): 176 to 423 s each on 16 vCPUs (AMD EPYC, Intel Xeon)."]}